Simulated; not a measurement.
{"formula": "RuIrO4", "space_group": "I4_1md", "property": "phonon spectrum", "method": {"name": "harmonic phonons by finite displacements in r²SCAN", "program": "The DFT code for the forces and phonopy 4.13 for the interpolation, with our own scripts for the force constants and sums", "known_error": "In our tests on crystals that r²SCAN makes magnetic metals, the highest optical frequency at Γ, without any longitudinal shift, was typically 4% from the measured one and at worst 19% (12 crystals), but it gave a stable ferromagnet (hcp Co) a large imaginary mode in two programs."}, "notes": ["The force constants are from frozen waves at 4 distinct wavevectors, on a superlattice that is at least 10 Å across.", "The electrons are smeared by 0.15 eV, which weakens any anomaly that comes from the Fermi surface.", "The sums over the modes are given whether or not the crystal survives to each temperature, and leave out anharmonicity, thermal expansion, the electrons' part and the spins' part.", "The k-points can move a metal's low modes far: in our tests a denser mesh raised one by half in one metal, and made a large imaginary one real in another.", "The spectrum is that of this magnetic state, and weak moments that the real metal lacks could hide an instability.", "An instability that the Fermi surface causes between the calculated wavevectors could be missed, as could a weak one to a uniform strain.", "The Debye temperature is that of a Debye spectrum with the same mean frequency, and can lie far from the usual one, which rests on the sound waves.", "The dispersion's lines are in the reciprocal axes of the conventional cell, and run from Γ up to the wave that doubles the primitive cell. A point with * is interpolated, which is least sure for the lowest branches, and can make a real mode imaginary.", "Wavevectors q are in the reciprocal axes of the conventional cell.", "The values leave out spin–orbit coupling.", "The remaining notes are on the crystal's structure and ground state.", "Without a U, r²SCAN can turn an insulating oxide or halide with moments into a metal.", "The magnetic orders were compared without spin–orbit coupling, which is strong on Ru, and can change which is lowest.", "r²SCAN can give a metal moments that are too large, or that the real one lacks, and can choose the wrong order."], "caution": "Some of these results are doubtful; see the notes after them.", "structure": {"cell": {"a": 6.344, "c": 6.286}, "sites": [["Ru", "4a", 0, 0, 0], ["Ir", "4a", 0, 0, 0.4986], ["O", "8b", 0, 0.1926, 0.7502], ["O", "8b", 0, 0.1926, 0.2484]], "relaxed_in": "r²SCAN", "starting_structure": "a calculated one from the Open Quantum Materials Database"}, "values": {"has_imaginary_modes": false, "highest_frequency_cm-1": 738, "optical_frequencies_at_gamma_cm-1": [185, 186, 188, 188, 199, 199, 271, 271, 323, 325, 344, 344, 359, 359, 403, 423, 423, 546, 546, 560, 560, 591, 605, 632, 632, 650, 672, 695, 705, 705, 717, 733, 735], "frequencies_at_zone_boundary_cm-1": {"q = (0, 0, 1)": [92, 92, 138, 138, 188, 188, 210, 210, 259, 259, 297, 297, 331, 331, 343, 343, 377, 377, 451, 451, 545, 545, 548, 548, 595, 595, 636, 636, 658, 658, 702, 702, 706, 706, 732, 732], "q = (1/2, 0, 1/2)": [108, 127, 146, 167, 181, 202, 217, 231, 241, 247, 270, 285, 307, 317, 358, 368, 390, 403, 406, 415, 526, 558, 562, 583, 598, 605, 624, 648, 652, 667, 687, 688, 695, 715, 730, 738], "q = (1/2, 1/2, 0)": [132, 132, 158, 158, 182, 182, 204, 204, 236, 236, 301, 301, 325, 325, 341, 341, 415, 415, 426, 426, 555, 555, 590, 590, 601, 601, 604, 604, 656, 656, 692, 692, 707, 707, 735, 735]}, "dispersion_cm-1": {"(ζ, 0, 0)": {"ζ = 0": [0, 0, 0, 185, 186, 188, 188, 199, 199, 271, 271, 323, 325, 344, 344, 359, 359, 403, 423, 423, 546, 546, 560, 560, 591, 605, 632, 632, 650, 672, 695, 705, 705, 717, 733, 735], "ζ = 1/2*": [66, 88, 162, 166, 182, 186, 204, 210, 233, 233, 291, 301, 323, 332, 347, 359, 369, 415, 428, 441, 536, 556, 561, 584, 595, 601, 609, 632, 651, 667, 690, 704, 706, 710, 731, 736], "ζ = 1": [92, 92, 138, 138, 188, 188, 210, 210, 259, 259, 297, 297, 331, 331, 343, 343, 377, 377, 451, 451, 545, 545, 548, 548, 595, 595, 636, 636, 658, 658, 702, 702, 706, 706, 732, 732]}, "(ζ, ζ, 0)": {"ζ = 0": [0, 0, 0, 185, 186, 188, 188, 199, 199, 271, 271, 323, 325, 344, 344, 359, 359, 403, 423, 423, 546, 546, 560, 560, 591, 605, 632, 632, 650, 672, 695, 705, 705, 717, 733, 735], "ζ = 1/4*": [63, 94, 107, 175, 182, 193, 201, 206, 216, 260, 279, 315, 316, 326, 327, 387, 394, 396, 424, 426, 545, 552, 571, 572, 590, 604, 630, 641, 645, 649, 695, 705, 705, 713, 731, 734], "ζ = 1/2": [132, 132, 158, 158, 182, 182, 204, 204, 236, 236, 301, 301, 325, 325, 341, 341, 415, 415, 426, 426, 555, 555, 590, 590, 601, 601, 604, 604, 656, 656, 692, 692, 707, 707, 735, 735]}, "(0, 0, ζ)": {"ζ = 0": [0, 0, 0, 185, 186, 188, 188, 199, 199, 271, 271, 323, 325, 344, 344, 359, 359, 403, 423, 423, 546, 546, 560, 560, 591, 605, 632, 632, 650, 672, 695, 705, 705, 717, 733, 735], "ζ = 1/2*": [100, 100, 140, 140, 191, 216, 216, 216, 261, 264, 264, 272, 280, 329, 332, 385, 385, 404, 404, 409, 525, 525, 572, 572, 604, 623, 643, 644, 650, 650, 685, 685, 699, 727, 733, 734], "ζ = 1": [92, 92, 138, 138, 188, 188, 210, 210, 259, 259, 297, 297, 331, 331, 343, 343, 377, 377, 451, 451, 545, 545, 548, 548, 595, 595, 636, 636, 658, 658, 702, 702, 706, 706, 732, 732]}}, "density_of_states": {"bin_width_cm-1": 40, "percent_of_modes": [0, 1, 3, 5, 8, 8, 4, 7, 7, 4, 8, 0, 0, 6, 8, 8, 6, 11, 6]}, "mean_frequency_cm-1": 434, "mean_frequency_by_element_cm-1": {"Ru": 267, "Ir": 208, "O": 533}, "debye_temperature_of_the_mean_frequency_K": 833, "widest_gap_cm-1": 74, "branch_groups": [{"branches": 20, "range_cm-1": [0, 451], "kinetic_energy_percent": {"O": 43, "Ir": 29, "Ru": 28}}, {"branches": 10, "range_cm-1": [525, 672], "kinetic_energy_percent": {"O": 95}}, {"branches": 6, "range_cm-1": [685, 738], "kinetic_energy_percent": {"O": 97}}], "zero_point_energy_meV_per_atom": 80.8, "vibrational_free_energy_meV_per_atom": {"50 K": 81, "100 K": 80, "200 K": 74, "298 K": 62, "600 K": -8, "1000 K": -154}, "vibrational_entropy_J_per_K_mol_atoms": {"50 K": 0.5, "100 K": 2.7, "200 K": 8.7, "298 K": 14.7, "600 K": 28.8, "1000 K": 40.7}, "isochoric_heat_capacity_J_per_K_mol_atoms": {"50 K": 1.4, "100 K": 5.4, "200 K": 12.6, "298 K": 17.2, "600 K": 22.5, "1000 K": 24.0}, "isochoric_specific_heat_at_298_K_J_per_g_K": 0.289, "mean_on_site_force_constant_N_per_m": {"Ru": 506, "Ir": 651, "O": 293}, "rms_displacement_along_one_axis_at_298_K_Å": {"Ru": 0.045, "Ir": 0.043, "O": 0.062}, "rms_displacement_along_one_axis_at_0_K_Å": {"Ru": 0.027, "Ir": 0.023, "O": 0.048}, "rms_displacement_by_axis_at_298_K_Å": {"Ru": {"c": 0.042, "perpendicular to c": 0.047}, "Ir": {"c": 0.04, "perpendicular to c": 0.044}, "O": {"c": 0.056, "perpendicular to c": 0.065}}}, "ground_state": {"method": "r²SCAN", "program": "dft", "energy_above_hull_meV_per_atom": 0, "magnetic_order": "antiferromagnetic"}, "notes_on_the_results": {"notes": ["The zone's boundary is listed only where a wave doubles the cell. The softest mode there has 61% of its kinetic energy on Ir, 29% on Ru and 10% on O, and moves the atoms mostly perpendicular to c.", "It's calculated as a metal, without LO–TO splitting, so if the real crystal has a gap, the top of each band of modes may be too low.", "The forces are those of its calculated antiferromagnetic order at 0 K.", "The remaining notes are on the crystal's structure and ground state.", "Spin–orbit coupling takes the ground state's density of states at the Fermi level from 0.23 to 0.28 per eV per atom."]}, "run_times": {"this_property": ["r²SCAN single point, 50 runs (spin-polarised): from 33 s (12 atoms, 768 k-points) to 3.0 min (24 atoms, 384 k-points) on 16 vCPUs, summing to 1.7 h.", "phonopy, phonon spectrum and thermal properties from given force constants (12 atoms): 2 s on 4 vCPUs (AMD EPYC).", "phonopy, phonon density of states from given force constants (12 atoms): 2 s on 4 vCPUs (AMD EPYC).", "phonopy, phonon dispersion from given force constants (12 atoms): 2 s on 4 vCPUs (AMD EPYC).", "Together these used 27 vCPU-hours."]}}